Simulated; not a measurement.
{"material": "amorphous Sb₃₂As₁₃Te₅₅", "nominal_atomic_percent": {"As": 13.0, "Sb": 32.0, "Te": 55.0}, "how_its_cells_were_made": "A learned potential (a NEP) cooled 6 melts of about 100 atoms (starting temperature 1200 K) at 0.7 to 6.3 K/ps, under 0.3 GPa, and another, PET-MAD, annealed them. VASP, in r²SCAN+rVV10 without spin, then relaxed each glass's atoms and volume at 0 K. The melts were cooled under a load, which was chosen to bring six trial glasses near their measured densities. So fast a quench leaves more disorder than a real glass has, and the composition may really crystallise or unmix.", "remarks": ["Some of these results are doubtful; see the notes after them."], "cell": "Number 2 of 5. One cell's values scatter about the glass's.", "atoms_in_the_cell": {"As": 13, "Sb": 33, "Te": 56}, "structure": {"method": "A learned potential's quench, last relaxed in r²SCAN+rVV10 by our DFT code.", "cubic_cell_side_angstrom": 15.261, "positions_angstrom": {"As": [[4.36, 13.81, 0.32], [13.92, 13.02, 13.04], [14.58, 14.28, 15.06], [12.75, 4.73, 14.53], [13.78, 2.47, 14.87], [3.46, 4.1, 2.88], [5.62, 4.41, 14.65], [10.62, 1.62, 5.39], [7.24, 3.04, 0.8], [0.37, 3.12, 13.36], [10.93, 14.71, 4.27], [4.33, 10.57, 13.11], [7.03, 5.23, 12.8]], "Sb": [[14.54, 9.46, 8.14], [1.14, 14.49, 8.63], [5.17, 6.2, 10.22], [0.36, 7.11, 1.49], [4.5, 14.08, 4.94], [6.83, 14.83, 0.55], [10.7, 14.71, 11.88], [0.31, 10.33, 14.2], [6.14, 6.75, 0.72], [7.59, 2.87, 11.59], [0.1, 10.62, 3.61], [5.1, 13.16, 13.05], [8.24, 4.02, 7.99], [6.25, 7.09, 6.0], [2.64, 9.01, 10.02], [3.58, 9.73, 5.65], [7.47, 11.31, 3.92], [8.38, 10.27, 7.88], [3.41, 2.21, 11.02], [9.55, 5.31, 13.8], [12.55, 13.17, 1.22], [1.6, 1.82, 5.56], [10.06, 8.68, 11.91], [9.59, 14.63, 8.28], [9.6, 8.6, 0.73], [10.45, 5.69, 4.97], [12.62, 1.87, 7.37], [0.9, 5.3, 9.89], [11.12, 9.58, 5.27], [15.23, 3.11, 1.79], [8.33, 11.58, 10.53], [13.57, 14.4, 4.67], [3.28, 1.05, 0.12]], "Te": [[11.77, 8.48, 14.15], [11.14, 0.28, 1.77], [4.81, 0.87, 6.99], [14.15, 3.66, 11.28], [7.37, 14.17, 9.95], [9.73, 12.02, 6.09], [2.3, 8.65, 0.03], [5.4, 10.07, 2.2], [10.67, 1.58, 9.72], [9.58, 2.48, 13.73], [5.4, 9.87, 10.75], [10.86, 8.82, 8.0], [7.58, 6.92, 8.55], [7.85, 8.71, 13.7], [12.53, 5.6, 1.75], [13.44, 15.25, 11.67], [13.14, 14.32, 7.44], [15.05, 7.81, 10.58], [3.28, 11.4, 3.3], [5.48, 1.49, 12.85], [7.65, 12.66, 14.19], [10.27, 5.99, 11.1], [11.0, 4.69, 7.51], [5.67, 12.01, 6.42], [8.24, 8.37, 4.42], [7.17, 4.44, 5.43], [1.49, 4.74, 5.25], [0.83, 2.02, 8.3], [11.03, 12.43, 10.17], [14.57, 5.41, 6.9], [2.81, 5.01, 12.02], [7.29, 14.28, 3.27], [4.4, 6.54, 2.96], [8.22, 1.21, 6.45], [14.13, 1.96, 4.66], [11.47, 12.45, 13.95], [1.09, 12.51, 0.58], [9.72, 11.16, 1.87], [13.08, 6.91, 5.02], [3.95, 14.73, 9.2], [8.28, 5.27, 1.79], [1.49, 0.64, 13.03], [2.02, 11.33, 12.07], [1.65, 13.82, 5.93], [11.17, 3.47, 3.29], [5.34, 2.24, 2.57], [14.25, 11.41, 10.0], [14.83, 6.33, 14.1], [1.92, 10.81, 7.85], [1.34, 0.62, 2.19], [13.71, 9.28, 1.73], [1.14, 8.3, 4.78], [5.35, 3.55, 9.25], [2.23, 4.43, 0.55], [13.46, 11.25, 5.63], [3.35, 6.89, 8.13]]}}, "density": {"method": "The volume that VASP's r²SCAN+rVV10 gave after the learned potential's quench.", "known_error": "It was about 4% under the measured density in 32 chalcogenide glasses and films.", "g_per_cm3": 5.67}, "thermal_conductivity": {"method": "Calculated by the harmonic theory of Allen and Feldman, in r²SCAN+rVV10 without spin, by our plane-wave PAW DFT code. That relaxed the cell's atoms again at its volume, to 0.003 eV/Å, and found its force constants by perturbation theory, at 300 eV and Γ. They were interpolated to 4×4×4 wavevectors, with the long-ranged forces of the Born charges. A mode's diffusivity sums its couplings to the others by the heat flux, and we gave that sum's delta function a Gaussian's standard deviation of 0.27 meV, which is four spacings of the lower half of the modes. The modes have Bose–Einstein statistics, and the structure is frozen at every temperature. Anharmonicity, the long free paths of sound waves, any electrons' heat and a film's interfaces are left out.", "known_error": "It usually reads low, and it failed its check on changes. For about 35 chalcogenide glasses and films at room temperature, it gave a median of about 0.75 of the measured value, and 0.6 to 1.15 for eight in ten. Most bulk selenides read about 0.7, as did Ge₂Sb₂Te₅, the best-measured film, while one laboratory's films and two Te-rich glasses mostly read high. It followed the changes among bulk Ge–Ga–Se glasses, but among like tellurides it did worse than assuming none. Other temperatures are unchecked, and many such glasses soften or crystallise below 600 K.", "at_300_k_w_per_m_k": 0.133, "along_x_y_and_z_at_300_k_w_per_m_k": [0.134, 0.139, 0.124], "by_temperature_w_per_m_k": {"100 K": 0.124, "150 K": 0.129, "200 K": 0.131, "250 K": 0.132, "300 K": 0.133, "400 K": 0.133, "500 K": 0.133, "600 K": 0.133}}, "dielectric_response": {"method": "Perturbation theory in r²SCAN+rVV10 by our DFT code, on one shifted k-point, with the ions' part from the harmonic modes at Γ. One soft mode can dominate that part in a cell.", "known_error": "These weren't checked against measurements, and defect levels in a quenched cell's gap can inflate them. In 99 chalcogenide cells the electronic constant was a median 6% above that of a method in VASP, and the static one 9%. In this cell, the program warned that the k-points may be too few for this response.", "electronic_dielectric_constant": 18.9, "static_dielectric_constant": 35.8, "mean_born_charges_e": {"As": 0.19, "Sb": 3.01, "Te": -1.82}}, "notes_on_the_results": {"remarks": ["3 of the 6 melts showed Bragg peaks at first, and ended amorphous only when cooled again, faster.", "1 of the 6 melts ended with crystallites or stacked layers, and is left out."]}, "run_times": ["r²SCAN+rVV10 relaxation, perturbation theory with a field and Allen–Feldman sums in our DFT code (102 atoms): 3,320 s on 16 vCPUs (AMD EPYC)."]}